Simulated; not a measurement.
{"formula": "YNbO4", "space_group": "I4_1/a", "property": "point defect", "of": {"defect": "interstitial H"}, "method": {"name": "DD-RSH-CAM supercell at one k-point, with the atoms held where r²SCAN left them after a search in PBEsol, and corrected for its size", "program": "VASP 6.6.1, with our DFT code for the band gap and the permittivities, and pydefect 0.10.1 for the correction", "known_error": "Hydrogen's levels were 0.13 eV from measured ones on average in eight semiconductors, though in wide gaps it came out deep where a shallow state is also seen."}, "notes": ["Charges from +1 to −1 were calculated, in a supercell of 60 atoms whose images lie 9.9 Å apart. There, at one mean-value k-point, away from Γ, VASP relaxed ten defect structures with PBEsol, and then, with r²SCAN, the best at each charge that the defect held. A relaxation stops, often at its first step in the second functional, once it is predicted to gain under 4 meV more in the first or 8 meV in the second, and that gain is counted. One that runs out of steps may have up to 50 meV left. The size correction (after Kumagai and Oba) uses a static permittivity of 14 to 21 by axis.", "VASP then ran DD-RSH-CAM on three of the defect's structures and on the perfect cell, with the atoms held. Those are the states that were stable in r²SCAN or might become so, and the hybrid hasn't tested any other charge. The valence-band top is the perfect cell's highest level, moved by r²SCAN's step from its k-point to the true top, and the gap of 6.6 eV is DD-RSH-CAM's by our DFT code. DD-RSH-CAM's share of exact exchange falls from 100% at short range to 23% at long range, which is the inverse of the crystal's electronic permittivity, and is half way between at 0.3 Å. Where a band edge is made of d levels whose shell isn't full, DD-RSH-CAM's gap can be far too wide: by 1 to 3 eV in the monoxides from MnO to NiO (Liu et al., 2020, J. Phys.: Condens. Matter 32, 015502). In our tests it is 0.7 eV too wide in TiO₂, whose shell is empty, and in LiCoO₂, whose cobalt has no moment, it is 6.5 eV where HSE06 gives 4.2.", "Only its likeliest places were calculated, so a lower one may have been missed. Only the nearest neighbours are listed, so longer bonds may be left out.", "The remaining notes are on the crystal's structure and ground state.", "A measured crystal that otherwise matches it is reported with a distortion to a lower symmetry, which the calculated one lacks.", "In a wide-gap oxide of Ti, V, Nb, Ta, Mo or W, the gap in r²SCAN is typically 0 to 15% below the measured edge of absorption, by our tests."], "caution": "Some of these results are doubtful; see the notes after them.", "structure": {"origin_choice": 2, "cell": {"a": 5.198, "c": 10.983}, "sites": [["Y", "4a", 0, 0.25, 0.125], ["Nb", "4b", 0, 0.25, 0.625], ["O", "16f", 0.1774, 0, 0.2853]], "relaxed_in": "r²SCAN", "starting_structure": "a calculated one from the Materials Project"}, "values": {"host_band_gap_eV": 6.63, "stable_charges": [1, 0, -1], "transition_levels": [{"charges": "+1/0", "above_valence_band_eV": 4.81, "below_conduction_band_eV": 1.82}, {"charges": "0/-1", "above_valence_band_eV": 5.1, "below_conduction_band_eV": 1.53}]}, "ground_state": {"method": "r²SCAN", "program": "our DFT code", "energy_above_hull_meV_per_atom": 0, "magnetic_order": "none"}, "notes_on_the_results": {"notes": ["As the Fermi level rises through the gap, the defect's charge goes from +1 to 0, then −1. (+1/0) lies 4.81 eV above the valence-band top and 1.82 eV below the conduction-band bottom. (0/−1) lies 5.10 eV above the valence-band top and 1.53 eV below the conduction-band bottom.", "Counting from the valence-band top, the study from r²SCAN's energies, in HSE06's gap of 5.5 eV, has (+1/−1) at 4.04 eV. That puts (+1/−1) 1.41 eV below HSE06's conduction-band bottom.", "At a charge of +1, it has 1 O at 1.00 Å. At a charge of 0, with one unpaired electron and 90% of the atoms' spin on one Nb, it has 1 O at 0.99 Å. At a charge of −1, it has 1 Nb at 1.85 Å, 2 O at 2.16 Å and 1 Y at 2.35 Å.", "Another form of this crystal is 3 meV per atom lower, so this one may be unstable to a distortion that this supercell can't hold."]}, "run_times": {"this_property": ["Our DFT code, r²SCAN DFPT permittivity and Born charges with their ground state (12 atoms, 75 k-points, further k-points of its own for the field's response): 7 s on 16 vCPUs (AMD EPYC).", "Our DFT code, RPA@r²SCAN dielectric matrix at one q-point with its ground state (12 atoms, 9 k-points, 1,332 empty bands, 150 eV screening cutoff): 19 s on 16 vCPUs (AMD EPYC).", "Our DFT code, DD-RSH-CAM single point (12 atoms, 32 k-points): 12 s on 16 vCPUs (AMD EPYC).", "Our DFT code, DD-RSH-CAM's screened stand-in single point with band energies (12 atoms, 32 k-points, bands at 3 k-points): 31 s on 16 vCPUs (AMD EPYC).", "Our DFT code, r²SCAN single point (12 atoms, 75 k-points): 5 s on 4 vCPUs (AMD EPYC).", "Our DFT code, HSE06 single point with band energies (12 atoms, 32 k-points, bands at 3 k-points): 29 s on 16 vCPUs (AMD EPYC).", "Our DFT code, r²SCAN single point with band energies (12 atoms, 128 k-points, bands at 4 k-points): 8 s on 4 vCPUs (AMD EPYC).", "Our DFT code, r²SCAN DFPT Γ-point phonons, permittivity and Born charges with their ground state (12 atoms, 75 k-points, further k-points of its own for the field's response): 14 s on 16 vCPUs (AMD EPYC).", "pydefect, finite-size charge corrections, 12 runs: 2 to 4 s each on 4 vCPUs (AMD EPYC), summing to 36 s.", "Its runs, timed or not, include those on the perfect crystal, and the semilocal search for the defect's structures."]}}